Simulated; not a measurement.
{"formula": "Ta6Nb3Ru", "space_group": "P2_1/m", "property": "orbital make-up of the electronic states", "method": {"name": "r²SCAN, with Löwdin's projections of the states", "program": "our DFT code", "known_error": "In our tests on 61 crystals, our DFT code and VASP agreed within 0.05 eV on a centre and 1 point on a share nine times in ten, but another choice of orbitals often changes a share by 10 to 60% of itself, and typically moves a centre by 0.1 eV, or by 0.3 for an early metal's d and 0.7 for a metal's p."}, "notes": ["Our DFT code projects the states on free atoms' orbitals, made orthogonal by Löwdin's method, and our own script averages over energy, so counts and shares are approximate.", "A shell's centre is the mean energy of the middle 80% of its filled states, over all its element's atoms, and its marks are the means around their 10% and 90% points. Its count includes its share of the bonds, so a formally empty shell has one too.", "Energies are from the Fermi level, and states are counted down to −12 eV, or −17 for Ta 5d and Nb 4d. A shell may have gaps between its marks, so its centre is a mean and needn't be a level. Weight in a distant band can pull a mark far out, and the centre too.", "Densities of states are of both spins, and are converged to about 5%, except beside narrow peaks and in dips. Those at the Fermi level are averaged over about 0.1 eV, so beside a steep edge they take in its tail.", "The rest of the states lies in shells that aren't named, such as most elements' outer s, or in no orbital, as between the atoms. Most metals' empty p shells aren't projected on, so their neighbours' counts and shares take in part of that weight.", "These states are calculated without spin–orbit coupling, which would split Ta 5d."], "structure": {"cell": {"a": 8.026, "b": 4.63, "c": 9.774, "beta": 105.56}, "sites": [["Ta", "2e", 0.0501, 0.25, 0.3925], ["Ta", "2e", 0.1486, 0.25, 0.6994], ["Ta", "2e", 0.2413, 0.25, 0.0012], ["Ta", "2e", 0.4507, 0.25, 0.6012], ["Ta", "2e", 0.6543, 0.25, 0.195], ["Ta", "2e", 0.8547, 0.25, 0.808], ["Nb", "2e", 0.3512, 0.25, 0.2996], ["Nb", "2e", 0.546, 0.25, 0.8985], ["Nb", "2e", 0.7551, 0.25, 0.5023], ["Ru", "2e", 0.9508, 0.25, 0.0971]], "relaxed_in": "r²SCAN", "starting_structure": "a calculated one from the Alexandria database"}, "values": {"filled_shells": {"Ta 5d": {"electrons_per_atom": 3.9, "centre_eV": -1.9, "lower_mark_eV": -4.0, "upper_mark_eV": -0.4}, "Nb 4d": {"electrons_per_atom": 4.3, "centre_eV": -1.78, "lower_mark_eV": -3.8, "upper_mark_eV": -0.4}, "Ru 4d": {"electrons_per_atom": 7.3, "centre_eV": -2.93, "lower_mark_eV": -4.4, "upper_mark_eV": -1.2}}, "states_at_the_fermi_level_per_eV_per_atom": 1.08, "mean_states_per_eV_per_atom_in_ranges_from_the_fermi_level": {"−1.5 to 0 eV": 1.28, "−0.3 to 0 eV": 1.14, "0 to 0.3 eV": 0.88, "0 to 1.5 eV": 0.66}, "shares_at_the_fermi_level_percent": {"Ta 5d": 53, "Nb 4d": 28, "Ru 4d": 4, "the rest": 15}, "states_at_the_fermi_level_per_eV_per_atom_of_its_element": {"Ta 5d": 0.96, "Nb 4d": 1.03, "Ru 4d": 0.4}}, "ground_state": {"method": "r²SCAN", "program": "our DFT code", "energy_above_hull_meV_per_atom": 27, "magnetic_order": "none"}, "notes_on_the_results": {"notes": ["Within 1.5 eV of the Fermi level the density of states, per eV and atom and averaged over about 0.1 eV, is highest (1.46) at −0.65 eV. Within 1.5 eV of the Fermi level it is lowest (0.44) at +0.70 eV."]}, "run_times": {"this_property": ["Our DFT code, r²SCAN single point with density of states (20 atoms, 160 k-points, 882-point k-mesh for the density of states): 2.6 min on 16 vCPUs (Intel Xeon)."]}}